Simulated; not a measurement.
{"material": "rock-salt SrO with 4 Ba for Sr in 16 formula units, with its cations in a quasi-random order, stress-free", "wanted": "its permittivity, soft modes and gap, as a capacitor's dielectric", "series": ["rock-salt MO with 4 Ba for M in 16 formula units, with its cations in a quasi-random order, stress-free: M changes", "rock-salt SrO with 4 M for Sr in 16 formula units, with its cations in a quasi-random order, stress-free: M changes", "rock-salt SrO with n times 1 Ba for Sr, with its cations in a quasi-random order, stress-free: the share changes"], "method": "Plane-wave PAW DFT in VASP 6.6.1 (a patched build, r10), at 0 K and without spin, in a neutral periodic cell, Sr₁₂Ba₄O₁₆. It has a cutoff of 600 eV, mostly the GW potentials, a correction for Pulay stress, and 16 k-points, moved a quarter of a step off Γ. Its cations' order is the one in that cell whose pair correlations are nearest to a random alloy's. The learned potential PET-MAD searched for distortions from 34 shaken starts, and PBEsol relaxed its lowest minimum. As the cell repeats, its added Ba atoms form endless rows of sites under 4 Å apart. Each functional relaxed the atoms and the lattice itself, and went on downhill wherever a vibration at Γ was unstable, alone or with a strain, whose stiffness was taken from the learned potential. So only distortions with this cell's period were tried. Force constants are by central differences: along all 93 directions in PBEsol, and along the soft and polar ones (14 in r²SCAN+rVV10 and 14 in the LDA) in the others, with PBEsol's between the rest. Optical permittivities and Born charges are by perturbation theory, which VASP doesn't have for meta-GGAs. So each permittivity that is labelled r²SCAN+rVV10 has that functional's structure and forces, but PBEsol's optical part and Born charges on that structure. For fields of 1 MV/cm, the atoms are relaxed at fixed strain under the field's forces on their zero-field Born charges, with the symmetry that the field leaves. Gaps are on a finer mesh through Γ. A hybrid's is for the r²SCAN+rVV10 structure, as PBEsol's gap there plus the hybrid's change from it on a coarse mesh. The dielectric-dependent hybrid is PBE0 with its share of exact exchange set to 1 over PBEsol's mean optical permittivity there.", "definitions": "Permittivities are relative and at fixed strain, for one domain with classical ions at 0 K, and have no part from moving walls, hopping defects or carriers. a, b and c are the conventional axes of the ideal rock-salt structure, as this cell deforms them. Where it shears them, values along a, b and c are along the three perpendicular directions that lie nearest to them. A mean is a third of the trace. A numerical range is for every force constant being 0.1 eV/Å² stiffer or softer, and a permittivity is given as over a value where a direction that carries a dipole is too flat to resolve. The permittivity between two fields is the change in electric displacement over the change in field, each applied to the relaxed cell. An axis's soft mode is the lowest transverse vibration that gives at least a tenth of the ions' permittivity along it, or else the one that gives most. Where several give about a tenth, a slight change in the forces can change which that is. A negative frequency is an imaginary one. A polar distortion is one that allows a polarisation which the ions on their ideal sites wouldn't, and may be only a dopant's off-centring. Shifts are from the nearest ideal sites, less the anions' mean shift. Their polarisation has no part from the electrons, and includes that of the atoms that move around a dopant or vacancy, which isn't ferroelectricity. Space groups hold within 0.012 Å, and coordinations are Hoppe's effective ones. A cell's framework is the bonds of the cations on Sr's sites, up to 1.3 times each one's mean length. The cell counts as its phase while it keeps most of the ideal framework's bonds, gains few others, and keeps roughly its shape, so it may be tilted, distorted, or rebuilt around a dopant.", "known_errors": ["Against measurements, where the first method is judged by marks that were set beforehand. In these checks alone, a cell with any polar distortion counts as having a 1/ε of 0, since none of the measured crystals is ferroelectric.", "1/ε of rock-salt oxides at room temperature, in r²SCAN+rVV10, PBEsol and the LDA: 4 values are off by a mean 20%, 32% and 29%, or with signs −18%, −32% and −27% (mark 20%). That passes.", "1/ε between undoped oxides or their axes, in r²SCAN+rVV10, PBEsol and the LDA: 20 changes are off by 23%, 24% and 26% of their mean size (mark 50%); the sign is right in 20, 20 and 20 of 20 (mark 80%). That passes. Scored again afterwards, with each polar cell's own permittivity: 20 changes are off by 24%, 26% and 26% of their mean size; the sign is right in 20, 19 and 20 of 20.", "1/ε with doping or alloying, in rutile, perovskites and MgO, where Al in rutile has only a sign, in r²SCAN+rVV10, PBEsol and the LDA: 7 changes are off by 132%, 122% and 136% of their mean size (mark 50%); the sign is right in 8, 5 and 7 of 10 (mark 80%). That misses. Scored again afterwards, with each polar cell's own permittivity: 7 changes are off by 62%, 72% and 63% of their mean size; the sign is right in 8, 6 and 7 of 10.", "The permittivity in a field has no check against measurements for such oxides.", "Undoped oxides' soft modes at room temperature, in r²SCAN+rVV10, PBEsol and the LDA: 11 values are off by a mean 17%, 27% and 15%, or with signs −14%, −27% and −9% (mark 15%). That misses.", "Undoped oxides' lattice constants at room temperature, in r²SCAN+rVV10, PBEsol and the LDA: 12 values are off by a mean 0.2%, 0.3% and 1.2%, or with signs −0.2%, −0.3% and −1.2% (mark 0.5%). That passes.", "Undoped oxides' optical permittivity, which for the first method is PBEsol's on its structure, in r²SCAN+rVV10, PBEsol and the LDA: 7 values are off by a mean 15%, 16% and 15%, or with signs 15%, 16% and 15% (mark 10%). That misses.", "Undoped oxides' gaps, mostly optical ones, in HSE06, the dielectric-dependent hybrid, r²SCAN+rVV10, PBEsol and the LDA: 18 values are off by a mean 8%, 6%, 29%, 42% and 40%, or with signs −2.6%, 3.0%, −29%, −42% and −40% (mark 10%); 11 changes are off by 38%, 20%, 38%, 48% and 43% of their mean size (mark 50%); the sign is right in 10, 11, 10, 9 and 10 of 11 (mark 80%). That passes.", "A finer k-mesh moved a soft mode's force constant by up to 0.1 eV/Å² in rutile, anatase and SrTiO₃, which is about 3% of a permittivity of 100, and 30% of one of 1,000. Equivalent axes can differ by as much. Four cases were repeated whole on finer meshes, which moved their gaps by under 1%.", "In the first 63 repeats in Quantum ESPRESSO, with other potentials, PBEsol's 1/ε differed by a median 3%. Soft crystals differed more: KTaO₃'s permittivity was about 330 here and 2,500 there, and BaO's 109 and 75.", "A doped cell is one arrangement, and not an average over them. So the arrangement, and the cell's shape, can decide the sign of a change, and of a trend with the share.", "The learned potential slightly favours polar forms. Of the first 135 cells that were searched again from another seed, two ended lower, by 1 and 4 meV per formula unit. "], "static_permittivity_along_a_b_c": {"r²SCAN+rVV10": [24.2, 25.5, 23.9], "PBEsol": [30.1, 32.9, 29.7], "LDA": [28.8, 32.3, 28.1]}, "mean_static_permittivity": {"r²SCAN+rVV10": 24.5, "PBEsol": 30.9, "LDA": 29.7}, "principal_static_permittivities": {"r²SCAN+rVV10": [23.5, 24.0, 26.2], "PBEsol": [29.0, 29.8, 33.9], "LDA": [27.5, 28.2, 33.5]}, "optical_permittivity_along_a_b_c": {"PBEsol on the r²SCAN+rVV10 structure": [3.99, 3.99, 4.0], "PBEsol": [3.99, 3.99, 4.0], "LDA": [4.0, 4.0, 4.01]}, "along b (the most polarisable axis in PBEsol)": {"static_permittivity's_numerical_range": {"r²SCAN+rVV10": [24.6, 26.6], "PBEsol": [31.2, 34.9], "LDA": [30.6, 34.3]}, "permittivity_between_fields_of_±1_MV_per_cm": {"r²SCAN+rVV10": 25.3, "PBEsol": 32.4, "LDA": 31.7}, "polarisation_gained_in_each_field_uC_per_cm2": {"r²SCAN+rVV10": [2.16, 2.15], "PBEsol": [2.78, 2.78], "LDA": [2.72, 2.72]}, "energy_stored_in_each_field_J_per_cm3": {"r²SCAN+rVV10": [1.08, 1.07], "PBEsol": [1.38, 1.38], "LDA": [1.35, 1.35]}}, "soft_mode_along_a_b_c_per_cm": {"r²SCAN+rVV10": [158, 145, 158], "PBEsol": [143, 75, 143], "LDA": [151, 74, 151]}, "its_share_of_the_ions'_permittivity": {"r²SCAN+rVV10": [0.29, 0.4, 0.12], "PBEsol": [0.18, 0.1, 0.46], "LDA": [0.22, 0.15, 0.39]}, "the_cell's_lowest_and_highest_optical_vibration_per_cm": {"PBEsol": [75, 427]}, "gap_eV": {"r²SCAN+rVV10": 2.89, "PBEsol": 2.38, "LDA": 2.22, "HSE06": 3.97, "dielectric-dependent hybrid": 4.7}, "dielectric-dependent_hybrid's_share_of_exact_exchange": 0.251, "space_group": {"r²SCAN+rVV10": "P1, barely polar", "PBEsol": "P1, barely polar", "LDA": "P1, barely polar"}, "a_b_c_A": {"r²SCAN+rVV10": [5.242, 5.241, 5.244], "PBEsol": [5.222, 5.221, 5.225], "LDA": [5.167, 5.166, 5.169]}, "angles_deg": {"r²SCAN+rVV10": [89.9, 90.0, 90.2], "PBEsol": [89.9, 90.0, 90.2], "LDA": [89.9, 90.0, 90.2]}, "volume_per_formula_unit_A3": {"r²SCAN+rVV10": 36.02, "PBEsol": 35.61, "LDA": 34.49}, "mean_polar_shift_of_Sr_along_a_b_c_A": {"r²SCAN+rVV10": [-0.001, 0.0, 0.0], "PBEsol": [-0.001, 0.0, 0.0], "LDA": [-0.001, 0.0, 0.0]}, "polarisation_of_the_ions'_shifts_by_formal_charges_uC_per_cm2": {"r²SCAN+rVV10": 0.1, "PBEsol": 0.2, "LDA": 0.2}, "what_explains_them_in_r²SCAN+rVV10": {"by_element": {"Ba": {"mean_bond_A": 2.686, "shortest_bond_A": 2.613, "coordination": 6.0, "largest_shift_A": 0.03, "mean_PBEsol_born_charge_along_a_b_c_e": [2.72, 2.71, 2.82]}, "Sr": {"mean_bond_A": 2.596, "shortest_bond_A": 2.527, "coordination": 6.0, "largest_shift_A": 0.07, "mean_PBEsol_born_charge_along_a_b_c_e": [2.47, 2.47, 2.45]}, "O": {"largest_shift_A": 0.16, "mean_PBEsol_born_charge_along_a_b_c_e": [-2.53, -2.53, -2.54]}}, "framework's_bonds": {"ideal": 96, "lost": 0, "new": 0}, "valence_edge": {"over_the_mean_potential_at_the_oxygen_cores_eV": 121.42, "elements'_shares": {"O": 0.85, "Ba": 0.13}}, "conduction_edge": {"over_the_mean_potential_at_the_oxygen_cores_eV": 124.31, "elements'_shares": {"Sr": 0.74, "Ba": 0.24}}}, "changes": {"from": "rock-salt SrO, stress-free", "1000 over the mean static permittivity": {"r²SCAN+rVV10": -17.9, "PBEsol": -18.5, "LDA": -20.5, "methods_agree_on_the_sign": "yes"}, "the permittivity between fields of ±1 MV/cm along the most polarisable axis": {"r²SCAN+rVV10": 8.4, "PBEsol": 12.8, "LDA": 13.0, "methods_agree_on_the_sign": "yes"}, "the gap, in eV": {"r²SCAN+rVV10": -0.86, "PBEsol": -0.81, "LDA": -0.89, "HSE06": -0.84, "dielectric-dependent hybrid": -0.92, "methods_agree_on_the_sign": "yes"}}, "r²SCAN+rVV10_structure": {"cell_A": [[5.233, 5.237, 5.248], [5.234, 5.229, -5.241], [-5.25, 5.246, -5.24]], "fractional_positions": {"Ba": "0.2517 0.0007 0.7493; 0.9998 0.9991 0.0032; 0.9997 0.7488 0.7488; 0.7483 0.5006 0.7494", "Sr": "0.0002 0.2514 0.2519; 0.2570 0.2483 0.0051; 0.0001 0.5012 0.4956; 0.4968 0.2513 0.7483; 0.2528 0.4958 0.2540; 0.2501 0.7482 0.4982; 0.4969 0.0046 0.4957; 0.7474 0.0014 0.2487; 0.7428 0.2555 0.4911; 0.5031 0.7483 0.2518; 0.5030 0.4955 0.0045; 0.7498 0.7484 0.0051", "O": "0.9918 0.0075 0.4845; 0.9998 0.2598 0.7401; 0.0081 0.4923 0.0160; 0.5067 0.9998 0.0071; 0.2568 0.0001 0.2564; 0.4932 0.4999 0.4938; 0.0001 0.7438 0.2560; 0.2570 0.4938 0.7499; 0.2498 0.2564 0.4936; 0.5000 0.2496 0.2500; 0.7342 0.0084 0.7417; 0.4999 0.7499 0.7499; 0.2675 0.7320 0.0180; 0.7502 0.5002 0.2497; 0.7427 0.2495 0.0074; 0.7427 0.7580 0.4851"}}, "run_times": ["a search with the learned potential PET-MAD, 3 runs (16 to 32 atoms): 40 to 59 s each on 16 vCPUs (AMD EPYC, Intel Xeon).", "PBEsol relaxation in VASP, 2 runs (32 atoms): 299 to 422 s each on 32 vCPUs (Intel Xeon).", "PBEsol forces on displaced atoms in VASP, 14 runs (32 atoms): 1,301 to 3,113 s each on 32 vCPUs (AMD EPYC, Intel Xeon).", "r²SCAN+rVV10 relaxation in VASP (32 atoms): 1,330 s on 32 vCPUs (AMD EPYC).", "PBEsol permittivity and Born charges by perturbation theory in VASP, 2 runs (32 atoms): 1,877 to 2,610 s each on 32 vCPUs (AMD EPYC).", "r²SCAN+rVV10 forces on displaced atoms in VASP, 9 runs (32 atoms): 791 to 2,217 s each on 32 vCPUs (AMD EPYC, Intel Xeon).", "r²SCAN+rVV10 relaxation under constant forces in VASP, 2 runs (32 atoms): 1,278 to 2,189 s each on 32 vCPUs (AMD EPYC).", "r²SCAN+rVV10 levels on a fine mesh in VASP (32 atoms): 539 s on 32 vCPUs (AMD EPYC).", "PBEsol relaxation under constant forces in VASP, 2 runs (32 atoms): 467 to 761 s each on 32 vCPUs (AMD EPYC, Intel Xeon).", "PBEsol levels on a fine mesh in VASP, 2 runs (32 atoms): 656 to 704 s each on 32 vCPUs (AMD EPYC).", "LDA relaxation in VASP, 2 runs (32 atoms): 410 to 1,547 s each on 32 vCPUs (AMD EPYC).", "LDA forces on displaced atoms in VASP, 3 runs (32 atoms): 597 to 1,911 s each on 32 vCPUs (AMD EPYC).", "LDA permittivity and Born charges by perturbation theory in VASP (32 atoms): 1,733 s on 32 vCPUs (AMD EPYC).", "LDA relaxation under constant forces in VASP, 2 runs (32 atoms): 824 to 1,207 s each on 32 vCPUs (AMD EPYC).", "LDA levels on a fine mesh in VASP (32 atoms): 727 s on 32 vCPUs (AMD EPYC).", "HSE06 single point in VASP, 3 runs (16 to 32 atoms): 338 to 2,283 s each on 32 vCPUs (AMD EPYC).", "dielectric-dependent hybrid single point in VASP (32 atoms): 2,708 s on 32 vCPUs (AMD EPYC).", "PBEsol relaxation in VASP, 4 runs (16 atoms): 122 to 214 s each on 16 vCPUs (AMD EPYC).", "PBEsol forces on displaced atoms in VASP, 2 runs (16 atoms): 356 to 486 s each on 16 vCPUs (AMD EPYC).", "r²SCAN+rVV10 relaxation in VASP, 2 runs (16 atoms): 925 to 1,218 s each on 16 vCPUs (AMD EPYC).", "PBEsol permittivity and Born charges by perturbation theory in VASP, 2 runs (16 atoms): 752 to 1,070 s each on 16 vCPUs (AMD EPYC).", "r²SCAN+rVV10 forces on displaced atoms in VASP, 3 runs (16 atoms): 663 to 1,448 s each on 16 vCPUs (AMD EPYC).", "LDA relaxation in VASP, 2 runs (16 atoms): 287 to 299 s each on 16 vCPUs (AMD EPYC).", "LDA forces on displaced atoms in VASP, 2 runs (16 atoms): 158 to 439 s each on 16 vCPUs (AMD EPYC, Intel Xeon).", "PBEsol levels on a fine mesh in VASP, 2 runs (16 atoms): 141 to 188 s each on 16 vCPUs (AMD EPYC, Intel Xeon)."]}